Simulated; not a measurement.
{"formula": "Ba4Ge3S9Cl2", "space_group": "P6_3", "property": "relaxed structure and ground state", "method": {"name": "vdW-DF-cx", "program": "VASP 6.6.1", "in_general": "The crystal is relaxed with density functional theory in VASP, a plane-wave PAW code, using vdW-DF-cx, a nonlocal van der Waals functional, with spin. DFT starts from a learned potential's guess (PET-MAD or PET-OMat) where that lies near the starting structure, and from the starting structure too where the guess goes far. A few collinear magnetic orders are tried wherever a moment survives, and the relaxation keeps the starting symmetry unless such an order lowers it. All this is at 0 K, for perfectly ordered crystals, without zero-point energy, spin–orbit coupling or a Hubbard U. VASP gives the energies, forces and stresses, and our own optimiser moves the atoms and the cell, with the stress corrected for the finite cutoff."}, "values": {"volume_Å3_per_atom": 27.3, "density_g_per_cm3": 3.81, "formation_energy_eV_per_atom": -1.483, "band_gap_eV": 2.5, "least_direct_gap_eV": 2.53, "magnetic_order": "none"}, "structure": {"cell": {"a": 9.728, "c": 11.992}, "sites": [["Ba", "2b", "1/3", "2/3", 0], ["Ba", "6c", 0.074, 0.3292, 0.6844], ["Ge", "6c", 0.1139, 0.4443, 0.3533], ["S", "6c", 0.0739, 0.7585, 0.9406], ["S", "6c", 0.0848, 0.4231, 0.1725], ["S", "6c", 0.1118, 0.6632, 0.4186], ["Cl", "2a", 0, 0, 0.2226], ["Cl", "2b", "1/3", "2/3", 0.7415]], "relaxed_in": "vdW-DF-cx", "starting_structure": "a measured one from the Crystallography Open Database", "before_relaxation": {"space_group": "P6_3", "cell": {"a": 9.82, "c": 12.054}, "sites": [["Ba", "2b", "1/3", "2/3", 0], ["Ba", "6c", 0.0785, 0.329, 0.6831], ["Ge", "6c", 0.1159, 0.4481, 0.3511], ["S", "6c", 0.0699, 0.7499, 0.9385], ["S", "6c", 0.0866, 0.4256, 0.173], ["S", "6c", 0.1166, 0.6652, 0.4149], ["Cl", "2a", 0, 0, 0.2071], ["Cl", "2b", "1/3", "2/3", 0.7396]]}}, "measured": ["Measured at an unlisted temperature: a = 9.820 Å and c = 12.054 Å (Liu et al., Dalton Transactions, 2017; COD 7041862). The relaxed volume is 2.4% smaller. In the measured cell, the relaxed fractional coordinates put every atom within 0.16 Å of its measured place."], "notes_on_the_results": {"notes": ["Relaxed Ba₄Ge₃S₉Cl₂: space group P6_3, 36 atoms in the primitive cell, 27.30 Å³ per atom, 3.81 g/cm³", "Neighbours: Ba1 has 1 Cl at 3.10 Å and 6 S (3 at 3.15 and 3 at 3.16 Å) [3 more S at 4.01 Å]. Ba2 has 2 Cl at 2.95 and 3.05 Å and 7 S at 3.18 to 3.88 Å [1 more S at 4.43 Å]. Ge has 4 S at 2.17 to 2.29 Å [GeS₄ tetrahedron, angles 102 to 115°]. S1 has 1 Ge at 2.17 Å and 3 Ba (1 at 3.15, 1 at 3.18 and 1 at 3.51 Å). S2 has 1 Ge at 2.18 Å and 4 Ba at 3.16 to 3.50 Å. S3 has 2 Ge at 2.28 and 2.29 Å (109° apart) and 2 Ba at 3.36 and 3.88 Å. Cl1 has 3 Ba at 2.95 Å. Cl2 has 4 Ba (3 at 3.05 and 1 at 3.10 Å). The shortest Ge–Ge distance is 3.72 Å and Ba–Ge 3.97 Å.", "Formation energy: −1.483 eV per atom, from bcc Ba (space group Im-3m), Ge (space group Fd-3m), orthorhombic S₈ (space group Fddd) and Cl₂ molecules.", "Magnetism: no moments survive from a start with parallel spins.", "Band gap (vdW-DF-cx): 2.50 eV, indirect, from M to Γ. The least direct gap is 2.53 eV, at Γ."]}, "run_times": {"this_calculation": ["The learned potential PET-MAD, first guess at the structure, which DFT may not use (36 atoms): 14 s on 4 vCPUs (AMD EPYC).", "VASP, vdW-DF-cx single point, 2 runs (36 atoms): 2.9 min (2×2×2 k-mesh, spin-polarised, light settings) and 4.4 min (3×3×3 k-mesh) on 32 vCPUs (AMD EPYC).", "The learned potential PET-OMat, finite-difference Hessian to precondition DFT's relaxation (36 atoms): 12 s on 4 vCPUs (AMD EPYC).", "VASP, vdW-DF-cx relaxation (36 atoms, 2×2×2 k-mesh, 4 steps): 7.8 min on 32 vCPUs (AMD EPYC).", "VASP, vdW-DF-cx single point with band energies (36 atoms, 18 k-points, bands at 63 k-points): 22 min on 32 vCPUs (AMD EPYC).", "Together these used 20 vCPU-hours."]}}